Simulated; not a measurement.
{"formula": "Cu3Ga2(SeO3)6", "space_group": "P2_1/c", "property": "relaxed structure and formation energy", "method": {"name": "r²SCAN", "program": "dft", "known_error": "On oxides and halides in our tests, it missed measured formation enthalpies by 0.07 eV per atom and volumes by 1% on average. Its competing phases and elements may have used any of our builds. Put on one zero, their energies agreed within 0.13 meV per atom in nine of ten, but about one magnetic run in fifty ended in another state."}, "notes": ["A learned potential took the relaxation's first steps, and DFT finished it. No distortion of lower symmetry was looked for, except any that an order of spins or orbitals brings, so the crystal may be unstable against one.", "The hull is built from a list of measured and predicted phases of these elements, in the same method. Most of those were relaxed by a learned potential and then loosely by DFT, which in a few left the potential's cell as it was.", "In our tests the cohesive energies of 22 transition metals missed by 0.4 eV per atom on average, and a compound carries its elements' errors in proportion.", "A label such as Cu1 counts that element's sites, in the structure's order.", "The formation energy is relative to fcc Cu, α-Ga, trigonal Se and O₂ molecules.", "Our list of phases has no other structure of this formula, so none was compared.", "r²SCAN binds monovalent Cu in oxides too weakly against divalent Cu and the metal, by about 0.1 eV for each Cu atom in our test against measurement. So it makes Cu₂O unstable against CuO and Cu, though the real one is stable.", "r²SCAN can choose the wrong magnetic order, or give one to a crystal that really has none."], "caution": "Some of these results are doubtful; see the notes after them.", "structure": {"cell": {"a": 12.279, "b": 8.19, "c": 7.605, "beta": 95.84}, "sites": [["Cu", "2a", 0, 0, 0], ["Cu", "4e", 0.1206, 0.1243, 0.3681], ["Ga", "4e", 0.3254, 0.5064, 0.1342], ["Se", "4e", 0.1069, 0.6885, 0.1877], ["Se", "4e", 0.2866, 0.0972, 0.0517], ["Se", "4e", 0.4561, 0.698, 0.862], ["O", "4e", -0.0009, 0.7335, 0.5427], ["O", "4e", 0.017, 0.5362, 0.2451], ["O", "4e", 0.1781, 0.0323, 0.154], ["O", "4e", 0.177, 0.594, 0.0364], ["O", "4e", 0.2465, 0.0171, 0.8496], ["O", "4e", 0.2498, 0.1985, 0.5126], ["O", "4e", 0.3673, 0.7331, 0.1913], ["O", "4e", 0.3869, 0.526, 0.9116], ["O", "4e", 0.4463, 0.1107, 0.756]], "relaxed_in": "r²SCAN", "before_relaxation": {"source": "a measured one from the Crystallography Open Database", "space_group": "P2_1/c", "cell": {"a": 12.269, "b": 8.186, "c": 7.594, "beta": 95.89}, "sites": [["Cu", "2a", 0, 0, 0], ["Cu", "4e", 0.1208, 0.1215, 0.3723], ["Ga", "4e", 0.3264, 0.5066, 0.136], ["Se", "4e", 0.1064, 0.6865, 0.1858], ["Se", "4e", 0.2862, 0.0969, 0.0522], ["Se", "4e", 0.4559, 0.697, 0.8616], ["O", "4e", 0.0004, 0.7339, 0.541], ["O", "4e", 0.0184, 0.5342, 0.2422], ["O", "4e", 0.1769, 0.0336, 0.1524], ["O", "4e", 0.1774, 0.5925, 0.0354], ["O", "4e", 0.2477, 0.0182, 0.85], ["O", "4e", 0.2507, 0.1997, 0.5133], ["O", "4e", 0.367, 0.7335, 0.1919], ["O", "4e", 0.3869, 0.5261, 0.9122], ["O", "4e", 0.4478, 0.1097, 0.757]]}}, "values": {"formation_energy_eV_per_atom": -1.02, "energy_above_hull_meV_per_atom": 0, "cohesive_energy_eV_per_atom": 3.9, "band_gap_eV": 1.22, "gap_is_direct": true, "least_direct_gap_eV": 1.22, "density_g_per_cm3": 4.77, "volume_Å3_per_atom": 13.12, "magnetic_order": "antiferromagnetic", "kind_of_order_is_decided_in_this_method": true, "net_moment_μB_per_formula_unit": 0.0, "dimensions_of_bonding": 3, "is_polar": false, "nearest_neighbours_Å": {"Se–O": 1.69, "Ga–O": 1.92, "Cu–O": 1.93}, "neighbours": {"Cu1": "6 O (2 at 1.94, 2 at 1.99 and 2 at 2.39 Å) [CuO₆ octahedron, uneven bonds, angles 72 to 108°]", "Cu2": "5 O at 1.93 to 2.27 Å", "Ga": "6 O at 1.92 to 2.09 Å [GaO₆ octahedron, angles 77 to 101°]", "Se1, Se2 and Se3": "3 O at 1.69 to 1.75 Å [SeO₃ trigonal pyramid]", "O1 and O2": "1 Se at 1.75 Å and 2 Cu at 1.94 to 2.05 Å", "O3": "1 Se at 1.69 Å and 2 Cu at 1.99 and 2.39 Å", "O4": "1 Se at 1.69 Å, 1 Ga at 2.03 Å and 1 Cu at 2.27 Å", "O5, O7, O8 and O9": "1 Se at 1.70 to 1.72 Å and 1 Ga at 1.92 to 2.00 Å (Se–O–Ga 120 to 131°)", "O6": "1 Se at 1.75 Å, 1 Cu at 1.93 Å and 1 Ga at 2.09 Å"}, "shortest_distances_of_other_pairs_Å": {"Cu–Cu": 3.2, "Cu–Ga": 3.24}, "lowest_mixture_of_other_formulas": [{"formula": "CuGa2(SeO3)4", "space_group": "P2_1/c", "share_of_atoms": 0.655, "formation_energy_eV_per_atom": -1.135, "structure_is_from": "the Materials Project"}, {"formula": "CuSeO3", "space_group": "Pbca", "share_of_atoms": 0.345, "formation_energy_eV_per_atom": -0.789, "structure_is_from": "the Materials Project"}], "energy_above_that_mixture_meV_per_atom": -4}, "measured": ["Measured at 293 K: a = 12.269 Å, b = 8.186 Å, c = 7.594 Å and β = 95.89° (Kong et al., Inorganic Chemistry, 2009; COD 4302742). The relaxed volume is 0.3% larger. In the measured cell, the relaxed fractional coordinates put every atom within 0.04 Å of its measured place.", "Measured: volume 13.08 Å³/atom (293 K, diffraction)."], "notes_on_the_results": {"notes": ["Through its 6 O, Cu1 shares edges with 2 Cu, and corners with 2 Cu (Cu–O–Cu 129°) and 6 Se. Through its 5 O, Cu2 shares edges with 1 Cu, 1 Ga and 1 Se, and corners with 1 Cu (Cu–O–Cu 129°) and 3 Se. Through its 6 O, Ga shares an edge with 1 Cu, and corners with 6 Se. Through its 3 O, Se1 shares an edge with 1 Cu, and corners with 3 Cu and 1 Ga. Through its 3 O, Se2 shares corners with 3 Cu and 2 Ga. Through its 3 O, Se3 shares corners with 3 Ga.", "The relaxed crystal is itself among the listed phases, one from the Materials Project, and the Materials Project or the COD lists a sample in its space group.", "The band gap is direct, at the zone-boundary point k = (0, 0.5, 0.5). Here k is in the reciprocal axes of the conventional cell.", "Without a U, the gap in r²SCAN of a compound with moments on an open d shell can be several times too narrow."]}, "run_times": {"relaxation_and_ground_state": ["The learned potential PET-MAD, first guess at the structure, which DFT may not use (58 atoms): 22 s on 4 vCPUs (AMD EPYC).", "r²SCAN single point, 25 runs: from 21 s (58 atoms, 24 k-points, light settings) to 1.8 min (58 atoms, 60 k-points, spin-polarised) on 16 vCPUs (AMD EPYC), summing to 24 min.", "r²SCAN relaxation, 2 runs (58 atoms, spin-polarised, 7 steps): 61 s (24 k-points) and 61 s (12 k-points) on 16 vCPUs (AMD EPYC).", "r²SCAN single point with band energies, 2 runs (58 atoms, 60 k-points, spin-polarised): 2.2 min (bands at 15 k-points) and 2.7 min (bands at 65 k-points) on 16 vCPUs (AMD EPYC).", "Together these used 8.1 vCPU-hours."]}}